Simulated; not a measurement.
{"formula": "Sc2Ni4Al3", "space_group": "Cmce", "property": "core-level shift in X-ray photoemission", "of": {"line": "Al 2p", "reference": "aluminium, in space group 225"}, "method": {"name": "r²SCAN without spin–orbit coupling, with a core electron lifted to the Fermi level on one atom in a supercell of 72 atoms, and the valence electrons relaxed (ΔSCF). Our own script subtracts the reference crystal's result", "program": "VASP 6.6.1", "known_error": "In our tests on 43 lines of metals it missed the measured shifts by 0.3 eV on average, and Pd's and Pt's in intermetallics were about 0.6 too high."}, "notes": ["The sites of Al are numbered as the structure lists them, and a value without a site is the mean over its atoms.", "A positive shift is a higher binding energy than the reference's. The initial-state part is from the level's depth in the ground state, and the screening part is positive where the hole is screened less well than in the reference. Satellites, vibrations and surfaces are left out.", "The level's depth is from the crystal's own cell, and the screening part from two runs of the supercell with the same settings, with the hole and without. There the hole's atom is a species of its own, and the others may have softer PAW files.", "The reference was calculated at its measured structure."], "structure": {"cell": {"a": 5.24, "b": 14.736, "c": 6.68}, "sites": [["Sc", "8f", 0, 0.1019, 0.4121], ["Ni", "8e", 0.25, 0.4281, 0.25], ["Ni", "8f", 0, 0.1678, 0.0157], ["Al", "4a", 0, 0, 0], ["Al", "8e", 0.25, 0.263, 0.25]], "relaxed_in": "r²SCAN", "starting_structure": "a calculated one from the Alexandria database"}, "values": {"binding_energy_from_the_fermi_level_eV": 71.55, "binding_energy_shift_eV": -1.15, "initial_state_part_eV": -1.33, "screening_part_eV": 0.19, "binding_energy_from_the_fermi_level_by_site_eV": {"Al1": 71.31, "Al2": 71.67}, "binding_energy_shift_by_site_eV": {"Al1": -1.39, "Al2": -1.03}, "initial_state_part_by_site_eV": {"Al1": -1.63, "Al2": -1.19}, "screening_part_by_site_eV": {"Al1": 0.24, "Al2": 0.16}, "counted_from": "the Fermi level", "reference_counted_from": "the Fermi level"}, "ground_state": {"method": "r²SCAN", "program": "our DFT code", "energy_above_hull_meV_per_atom": 53, "magnetic_order": "none"}, "run_times": {"this_property": ["VASP, r²SCAN ground state with its core levels, 2 runs: 12 s (1 atom, 23×23×23 k-mesh) and 19 min (18 atoms, 420 k-points) on 16 vCPUs (AMD EPYC).", "VASP, r²SCAN ΔSCF core-level binding energy from a ground state and a core-hole run, 3 runs: from 77 s (27 atoms, 4×4×4 k-mesh) to 46 min (72 atoms, 32 k-points) on 16 vCPUs, summing to 91 min.", "Together these used 29 vCPU-hours.", "Its runs, timed or not, include those on its reference."]}}